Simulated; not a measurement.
{"formula": "CaGe2O5", "space_group": "P-1", "property": "point defect", "of": {"defect": "O vacancy", "site": ["O", "2i", 0.068, 0.9299, 0.2459]}, "method": {"name": "r²SCAN supercell at one k-point, searched from several starting structures in PBEsol, corrected for its size, and set against HSE06's band edges", "program": "VASP 6.6.1, with our DFT code for the band edges and the permittivity, and pydefect 0.10.1 for the correction", "known_error": "Seven anion vacancies' levels were 0.6 eV from measured ones on average; formation energies were 0.5 eV off for Schottky and Frenkel pairs, nearly all in halides, and a like calculation of neutral oxygen vacancies was 0.8 eV off."}, "notes": ["The remaining notes are on the crystal's structure and ground state.", "The gap in r²SCAN is typically 20 to 30% too narrow, by our tests."], "caution": "Some of these results are doubtful; see the notes after them.", "values": {"host_band_gap_eV": 4.62, "stable_charges": [2, 0, -1, -2], "further_charges_may_be_stable": true, "transition_levels": [{"charges": "+2/0", "above_valence_band_eV": 2.89, "below_conduction_band_eV": 1.73}, {"charges": "0/-1", "above_valence_band_eV": 4.17, "below_conduction_band_eV": 0.45}, {"charges": "-1/-2", "above_valence_band_eV": 4.24, "below_conduction_band_eV": 0.38}], "formation_energy_with_fermi_level_at_valence_band_top_eV": {"+2": -3.97, "+1": -1.0, "0": 1.8, "-1": 5.98, "-2": 10.22}, "formation_energy_with_fermi_level_in_mid_gap_eV": 0.65, "growth_for_these_energies": {"favours_the_defect": "most", "chemical_potentials_from_elements_at_0_K_eV": {"O": -2.79}, "in_equilibrium_with": ["elemental Ge", "solid CaGeO₃ from the Materials Project"]}, "opposite_growth": {"chemical_potentials_from_elements_at_0_K_eV": {"O": -1.1}, "in_equilibrium_with": ["O₂ gas at 1000 K and 1 bar"], "adds_to_formation_energy_eV": 1.69}, "unpaired_electrons": {"+2": 0, "0": 0, "-1": 1, "-2": 0}, "capture_of_a_carrier": {"charge_before": 0, "captures": "hole", "zero_phonon_line_eV": 2.81, "relaxation_energy_eV": 1.45, "mean_phonon_energy_meV": 51, "huang_rhys_factor": 28.4, "classical_barrier_to_nonradiative_capture_eV": 0.32, "emission_peak_if_radiative_eV": 1.36, "emission_width_at_300_K_eV": 0.74}}, "structure": {"cell": {"a": 5.424, "b": 5.536, "c": 6.882, "alpha": 105.19, "beta": 101.96, "gamma": 106.73}, "sites": [["Ca", "2i", 0.3387, 0.6807, 0.2308], ["Ge", "1a", 0, 0, 0], ["Ge", "1b", 0, 0, 0.5], ["Ge", "2i", 0.3113, 0.6807, 0.7421], ["O", "2i", 0.068, 0.9299, 0.2459], ["O", "2i", 0.0787, 0.6851, 0.8849], ["O", "2i", 0.2597, 0.3571, 0.5812], ["O", "2i", 0.3, 0.8867, 0.589], ["O", "2i", 0.3777, 0.2346, 0.0656]], "relaxed_in": "r²SCAN", "starting_structure": "a measured one from the Crystallography Open Database"}, "ground_state": {"method": "r²SCAN", "program": "our DFT code", "energy_above_hull_meV_per_atom": 0, "magnetic_order": "none"}, "notes_on_the_results": {"notes": ["Charges from +2 to −2 were calculated, in a supercell of 80 atoms whose images lie 9.9 Å apart. There, at one mean-value k-point, away from Γ, VASP relaxed 15 defect structures with PBEsol, and then, with r²SCAN, the best at each charge that the defect held. A relaxation stops, often at its first step in the second functional, once it is predicted to gain under 4 meV more in the first or 8 meV in the second, and that gain is counted. One that runs out of steps may have up to 50 meV left. The size correction (after Kumagai and Oba) uses a static permittivity of 10.7 to 12.1 by axis. Of three sites it is on the one that is lowest at a charge of +2, by 0.14 and 1.40 eV in PBEsol. Its other charges were started only there, and on another site its levels may differ. Of the five sites that O has, only three were calculated.", "Aligned by the mean electrostatic potential, HSE06's valence-band top lies 0.84 eV below r²SCAN's, and its conduction-band bottom 0.33 eV above r²SCAN's, whose gap is 3.46 eV with the supercell's settings. Unless it is said below, a deep level stays put while those edges move, so its depth changes by that edge's shift.", "The level (+2/0) takes more than one electron at once, but there the charge +1 lies 0.08 eV higher, so near that a negative U isn't shown.", "At a charge of +2, its 2 nearest Ge (at first 1.82 Å away) move about 0.25 Å outwards. At a charge of 0, its 2 nearest Ge (at first 1.82 Å away) move about 0.15 Å inwards. At a charge of −1, with one unpaired electron and 48% of the atoms' spin on two Ge, its 2 nearest Ge (at first 1.82 Å away) move about 0.1 Å inwards. At a charge of −2, its 2 nearest Ge (at first 1.82 Å away) move about 0.1 Å inwards.", "At a charge of 0 the defect can capture a hole from the valence-band top, which frees 2.81 eV. The atoms then move, by 3.8 amu^½ Å in mass-weighted distance, and give 1.45 eV to phonons, so the emission peaks at 1.36 eV. Of that relaxation, 0.36 eV is the correction for the cell's size, mostly for the ions' polarisation beyond it. The motion and its forces are only those within the cell. By the forces that set off that motion, the phonons' mean energy is 51 meV, and so the Huang–Rhys factor is 28. That makes the band 0.64 eV wide at half its height in the cold, and 0.74 eV at 300 K. The two states' parabolas cross 0.32 eV up, which is the classical barrier to capture without light. Any error in HSE06's gap passes into these energies. This capture is at the level (+1/0), 2.81 eV above the valence-band top and 1.81 eV below the conduction-band bottom. That isn't among the levels above, since the state at a charge of +1 misses being stable by 0.08 eV where it comes nearest. In that state, with one unpaired electron and 38% of the atoms' spin on two Ge, its 2 nearest Ge (at first 1.82 Å away) move about 0.1 Å outwards. Stiff modes rule the phonons' mean energy, so the Huang–Rhys factor is a lower bound. The hole is taken from its band's edge, though by this method it first traps itself in this crystal, by 0.87 eV, which would lower the zero-phonon line by as much. In our tests in GaN, this method's emission peaks were 0.15 to 0.9 eV too low.", "A separate search, for the crystal's neutral vacancies, which our DFT code relaxed from a learned potential's guesses, found this defect lower, with a formation energy at the valence-band top of 1.05 eV at a charge of 0, though perhaps on another site. So a stable charge or a level may be missing or wrong here.", "O₂ is taken as no richer than at 1000 K and 1 bar, and all else is at 0 K. With the Fermi level less than 1.98 eV above the valence-band top its energy is below zero, so it would form until it had pushed the Fermi level back.", "The charge −1 is stable by only 0.03 eV, which is within this method's error, so it may not be stable at all. HSE06 often makes so wide a gap too narrow, by a few tenths of an eV or, in the widest, by over 2 eV, so levels may lie further from one edge or both than is given, and one just inside the true gap may be missed. The edges' error also passes into the formation energies of charged states, and of those with a shallow or localised carrier.", "Another form of this crystal is 2 meV per atom lower, so this one may be unstable to a distortion that this supercell can't hold."]}, "run_times": {"this_property": ["Our DFT code, r²SCAN single point (16 atoms, 60 k-points): 7 s on 4 vCPUs (AMD EPYC).", "Our DFT code, HSE06 single point with band energies (16 atoms, 36 k-points, bands at 1 k-point): 27 s on 16 vCPUs (AMD EPYC).", "Our DFT code, r²SCAN single point with band energies (16 atoms, 120 k-points, bands at 4 k-points): 8 s on 16 vCPUs (AMD EPYC).", "Our DFT code, r²SCAN DFPT Γ-point phonons, permittivity and Born charges with their ground state (16 atoms, 60 k-points, 60-point k-mesh for the density and further k-points of its own for the field's response): 38 s on 16 vCPUs (AMD EPYC).", "pydefect, finite-size charge corrections, 18 runs: 2 to 3 s each on 4 vCPUs, summing to 37 s.", "Its runs, timed or not, include those on the perfect crystal, and any on an element, but not those behind its hull of competing phases."]}}